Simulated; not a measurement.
{"formula": "Cs2RbInP2", "space_group": "Ibam", "property": "point defect", "of": {"defect": "In on Rb's site"}, "method": {"name": "DD-RSH-CAM supercell at one k-point, with the atoms held where r²SCAN+rVV10 left them after a search in PBEsol, and corrected for its size", "program": "VASP 6.6.1, with our DFT code for the band gap and the permittivities, and pydefect 0.10.1 for the correction"}, "notes": ["Charges from +2 to −2 were calculated, in a supercell of 48 atoms whose images lie 10.4 Å apart. There, at one mean-value k-point, away from Γ, VASP relaxed 20 defect structures with PBEsol, and then, with r²SCAN+rVV10, the best at each charge that the defect held. A relaxation stops, often at its first step in the second functional, once it is predicted to gain under 4 meV more in the first or 8 meV in the second, and that gain is counted. One that runs out of steps may have up to 50 meV left. The size correction (after Kumagai and Oba) uses a static permittivity of 9.5 to 14.1 by axis.", "VASP then ran DD-RSH-CAM on four of the defect's structures and on the perfect cell, with the atoms held. Those are the states that were stable in r²SCAN or might become so, and the hybrid hasn't tested any other charge. The valence-band top is the perfect cell's highest level, moved by r²SCAN's step from its k-point to the true top, and the gap of 1.9 eV is DD-RSH-CAM's by our DFT code. DD-RSH-CAM's share of exact exchange falls from 100% at short range to 17% at long range, which is the inverse of the crystal's electronic permittivity, and is half way between at 0.4 Å.", "Only the nearest neighbours are listed, so longer bonds may be left out.", "The remaining notes are on the crystal's structure and ground state.", "The gap in r²SCAN+rVV10 is typically 20 to 30% too narrow, by our tests."], "values": {"host_band_gap_eV": 1.92, "stable_charges": [2, 0], "further_charges_may_be_stable": true, "transition_levels": [{"charges": "+2/0", "above_valence_band_eV": 0.67, "below_conduction_band_eV": 1.25}]}, "structure": {"cell": {"a": 7.793, "b": 15.658, "c": 6.931}, "sites": [["Cs", "8j", 0.2345, 0.3218, 0], ["Rb", "4a", 0, 0, 0.25], ["In", "4b", 0.5, 0, 0.25], ["P", "8j", 0.1808, 0.5909, 0]], "relaxed_in": "r²SCAN+rVV10", "starting_structure": "a calculated one from the Alexandria database"}, "ground_state": {"method": "r²SCAN+rVV10", "program": "our DFT code", "energy_above_hull_meV_per_atom": 0, "magnetic_order": "none"}, "notes_on_the_results": {"notes": ["As the Fermi level rises through the gap, the defect's charge goes from +2 to 0. (+2/0) lies 0.67 eV above the valence-band top and 1.25 eV below the conduction-band bottom. It takes more than one electron at once, but there the charge +1 lies 0.02 eV higher, so near that a negative U isn't shown. No negative state was found to be stable in the gap (though the crossing (0/−1) lies only 0.06 eV inside the conduction band).", "Counting from the valence-band top, the study from r²SCAN+rVV10's energies, in HSE06's gap of 1.6 eV, has (+2/+1) at 0.36 eV; (+1/0) at 0.44 eV. That puts (+2/+1) 1.20 eV and (+1/0) 1.11 eV below HSE06's conduction-band bottom.", "At a charge of +2, it has 4 P at 2.62 to 2.89 Å, 2 In at 3.44 to 3.74 Å, 2 Rb at 3.63 Å and 4 Cs at 3.76 to 4.03 Å, where Rb had 4 P at 3.35 Å, 2 Rb at 3.47 Å, 4 Cs at 3.88 Å and 2 In at 3.90 Å, and 2 P atoms have moved 0.9 Å towards the defect's site. At a charge of 0, it has 2 P at 2.80 to 2.83 Å, 1 In at 3.40 Å, 2 Rb at 3.48 Å and 4 Cs at 3.67 to 3.95 Å, where Rb had 4 P at 3.35 Å, 2 Rb at 3.47 Å, 4 Cs at 3.88 Å and 2 In at 3.90 Å (of which 1 In is now 4.50 Å away and 2 P are now 3.90 to 3.98 Å away), and lies 0.6 Å off the site."], "on_the_method": {"known_error": "This sort of defect wasn't checked systematically, but donors' levels deeper than 0.1 eV were 0.4 eV from measured ones on average, and anion vacancies' 0.2 eV."}}, "run_times": {"this_property": ["Our DFT code, r²SCAN DFPT permittivity and Born charges with their ground state (12 atoms, 48 k-points, further k-points of its own for the field's response): 56 s on 16 vCPUs (Intel Xeon).", "Our DFT code, RPA@r²SCAN dielectric matrix at one q-point with its ground state (12 atoms, 3 k-points, 1,764 empty bands, 150 eV screening cutoff): 2.2 min on 16 vCPUs (Intel Xeon).", "Our DFT code, DD-RSH-CAM single point (12 atoms, 32 k-points): 2.0 min on 16 vCPUs (Intel Xeon).", "Our DFT code, DD-RSH-CAM's screened stand-in single point with band energies (12 atoms, 32 k-points, bands at 2 k-points): 2.9 min on 16 vCPUs (Intel Xeon).", "Our DFT code, r²SCAN single point, 2 runs (12 atoms): 11 s (24 k-points) and 16 s (96 k-points) on 4 vCPUs (Intel Xeon).", "Our DFT code, r²SCAN single point with band energies, 3 runs (12 atoms): from 14 s (48 k-points, bands at 4 k-points) to 22 s (24 k-points, bands at 30 k-points) on 4 vCPUs (Intel Xeon), summing to 52 s.", "Our DFT code, HSE06 single point with band energies (12 atoms, 32 k-points, bands at 2 k-points): 1.7 min on 16 vCPUs (AMD EPYC).", "Our DFT code, r²SCAN DFPT Γ-point phonons, permittivity and Born charges with their ground state (12 atoms, 48 k-points, further k-points of its own for the field's response): 43 s on 16 vCPUs (AMD EPYC).", "pydefect, finite-size charge corrections, 22 runs: 2 to 4 s each on 4 vCPUs, summing to 63 s.", "Its runs, timed or not, include those on the perfect crystal, and the semilocal search for the defect's structures."]}}